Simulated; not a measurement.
{"material": "amorphous As₅₀Sb₁₇Te₃₃", "nominal_atomic_percent": {"As": 50.0, "Sb": 17.0, "Te": 33.0}, "how_its_cells_were_made": "A learned potential (a NEP) cooled 6 melts of about 100 atoms (starting temperature 1200 K) at 0.7 K/ps, under 0.3 GPa, and another, PET-MAD, annealed them. VASP, in r²SCAN+rVV10 without spin, then relaxed each glass's atoms and volume at 0 K. The melts were cooled under a load, which was chosen to bring six trial glasses near their measured densities. So fast a quench leaves more disorder than a real glass has, and the composition may really crystallise or unmix.", "cell": "Number 3 of 6. One cell's values scatter about the glass's.", "atoms_in_the_cell": {"As": 49, "Sb": 17, "Te": 32}, "structure": {"method": "A learned potential's quench, last relaxed in r²SCAN+rVV10 by our DFT code.", "cubic_cell_side_angstrom": 14.302, "positions_angstrom": {"As": [[2.03, 0.45, 6.79], [8.25, 6.01, 8.35], [7.01, 4.34, 6.93], [9.96, 0.69, 2.32], [6.66, 6.59, 11.98], [11.48, 5.06, 10.37], [8.19, 3.7, 12.56], [10.99, 0.24, 9.33], [0.56, 2.33, 5.82], [5.64, 6.01, 5.68], [12.91, 10.31, 0.73], [11.6, 0.67, 0.42], [0.59, 6.44, 6.21], [4.37, 8.92, 4.88], [2.45, 13.98, 4.49], [8.99, 4.44, 5.36], [4.19, 2.58, 3.81], [12.91, 4.82, 6.61], [11.36, 7.87, 3.07], [13.43, 0.53, 9.92], [9.47, 0.19, 13.0], [7.71, 9.21, 13.39], [7.06, 5.33, 14.1], [4.13, 1.81, 6.72], [9.51, 4.06, 9.19], [7.53, 1.6, 13.8], [9.33, 11.06, 13.7], [6.32, 10.5, 1.66], [13.43, 8.08, 1.71], [8.68, 2.68, 1.45], [11.21, 9.39, 13.42], [9.14, 12.25, 4.67], [9.42, 6.71, 6.28], [12.52, 6.69, 14.19], [1.19, 10.72, 5.72], [8.63, 12.49, 11.8], [4.57, 10.66, 14.15], [13.01, 7.95, 5.55], [11.07, 3.0, 0.0], [6.55, 4.39, 10.82], [9.79, 1.59, 11.01], [8.95, 7.59, 11.96], [5.96, 10.38, 12.09], [3.68, 4.9, 4.6], [9.39, 6.23, 14.05], [5.69, 0.04, 2.45], [1.71, 1.9, 3.67], [13.79, 9.66, 7.14], [11.65, 6.85, 7.31]], "Sb": [[1.54, 1.04, 13.67], [7.13, 12.05, 8.09], [1.03, 10.88, 13.08], [4.72, 2.27, 9.3], [5.07, 11.32, 3.94], [2.86, 5.22, 0.71], [10.99, 12.18, 10.52], [2.49, 3.93, 6.78], [13.25, 4.37, 1.1], [11.22, 10.99, 5.95], [3.57, 9.85, 7.32], [4.45, 8.38, 11.11], [4.31, 12.86, 10.68], [12.03, 2.82, 11.86], [1.86, 8.94, 3.82], [0.17, 12.57, 4.0], [0.07, 6.97, 12.27]], "Te": [[2.3, 10.66, 10.47], [1.08, 5.15, 2.89], [10.38, 2.89, 6.96], [9.26, 8.22, 1.5], [8.41, 13.97, 6.51], [2.07, 11.22, 2.12], [4.38, 12.61, 7.38], [3.11, 4.95, 9.72], [0.83, 3.79, 12.97], [4.14, 13.2, 13.69], [6.86, 0.28, 9.7], [13.76, 13.68, 12.35], [6.83, 5.88, 3.33], [4.95, 7.28, 1.87], [7.47, 10.32, 5.26], [11.51, 11.44, 2.6], [14.01, 12.57, 8.61], [4.17, 2.66, 1.1], [13.17, 9.61, 11.48], [14.11, 1.02, 1.72], [5.84, 8.65, 8.63], [7.1, 1.84, 3.62], [2.03, 8.23, 13.88], [11.45, 5.24, 3.34], [10.0, 10.4, 8.53], [7.59, 12.8, 1.57], [2.55, 0.77, 10.37], [1.01, 7.73, 8.45], [12.53, 13.5, 6.36], [4.3, 4.25, 12.17], [11.57, 1.74, 4.08], [13.53, 4.05, 9.04]]}}, "density": {"method": "The volume that VASP's r²SCAN+rVV10 gave after the learned potential's quench.", "known_error": "It was about 4% under the measured density in 32 chalcogenide glasses and films.", "g_per_cm3": 5.58}, "thermal_conductivity": {"method": "Calculated by the harmonic theory of Allen and Feldman, in r²SCAN+rVV10 without spin, by our plane-wave PAW DFT code. That relaxed the cell's atoms again at its volume, to 0.003 eV/Å, and found its force constants by perturbation theory, at 300 eV and Γ. They were interpolated to 4×4×4 wavevectors. The long-ranged forces of the Born charges are left out in this cell, where the filled and empty levels at that k-point, which may be a defect's, lie within 0.5 eV, and the levels there are smeared by 0.05 eV. A mode's diffusivity sums its couplings to the others by the heat flux, and we gave that sum's delta function a Gaussian's standard deviation of 0.34 meV, which is four spacings of the lower half of the modes. The modes have Bose–Einstein statistics, and the structure is frozen at every temperature. Anharmonicity, the long free paths of sound waves, any electrons' heat and a film's interfaces are left out.", "known_error": "It usually reads low, and it failed its check on changes. For about 35 chalcogenide glasses and films at room temperature, it gave a median of about 0.75 of the measured value, and 0.6 to 1.15 for eight in ten. Most bulk selenides read about 0.7, as did Ge₂Sb₂Te₅, the best-measured film, while one laboratory's films and two Te-rich glasses mostly read high. It followed the changes among bulk Ge–Ga–Se glasses, but among like tellurides it did worse than assuming none. Other temperatures are unchecked, and many such glasses soften or crystallise below 600 K.", "at_300_k_w_per_m_k": 0.166, "along_x_y_and_z_at_300_k_w_per_m_k": [0.18, 0.158, 0.16], "by_temperature_w_per_m_k": {"100 K": 0.154, "150 K": 0.161, "200 K": 0.164, "250 K": 0.165, "300 K": 0.166, "400 K": 0.167, "500 K": 0.167, "600 K": 0.168}}, "run_times": ["r²SCAN+rVV10 relaxation, perturbation theory and Allen–Feldman sums in our DFT code (98 atoms): 1,028 s on 16 vCPUs (AMD EPYC)."]}